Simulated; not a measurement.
{"formula": "YInGe2", "space_group": "P4/mmm", "property": "plasma frequency and Fermi velocity", "method": {"name": "r²SCAN", "program": "The DFT code and BoltzTraP2 26.3.1", "known_error": "In our tests on 28 metals, its plasma frequencies missed the measured ones by 13% in the median and were mostly too high, most of all in the magnets Fe and FeSn, at 1.7 and 2.6 times the measured."}, "notes": ["BoltzTraP2 interpolated the bands from 1397 irreducible k-points. The sums over the Fermi surface are at 300 K, without spin–orbit coupling. The plasma frequency is Drude's, unscreened. All electrons are taken to have one mean free path λ, which isn't calculated. Correlations that make electrons heavier are left out."], "structure": {"cell": {"a": 4.572, "c": 4.096}, "sites": [["Y", "1a", 0, 0, 0], ["In", "1c", 0.5, 0.5, 0], ["Ge", "2e", 0, 0.5, 0.5]], "relaxed_in": "r²SCAN", "starting_structure": "a calculated one from the Alexandria database"}, "values": {"plasma_frequency_eV": 7.82, "rms_fermi_velocity_1e5_m_per_s": 10.8, "resistivity_times_mean_free_path_1e-16_ohm_m2": 9.3, "lowest_plasma_frequency_eV": 7.27, "highest_plasma_frequency_eV": 8.08, "resistivity_times_mean_free_path_along_best_axis_1e-16_ohm_m2": 8.66, "resistivity_times_mean_free_path_along_worst_axis_1e-16_ohm_m2": 10.9}, "ground_state": {"method": "r²SCAN", "program": "dft", "energy_above_hull_meV_per_atom": 101, "magnetic_order": "none"}, "notes_on_the_results": {"notes": ["The plasma frequency is 8.08 eV in the ab plane and 7.27 along c, with a root mean square of 7.82. On their own k-mesh, these sums have 0.43 states per eV and atom at the Fermi level.", "The resistivity times λ is 8.66 × 10⁻¹⁶ Ω m² in the ab plane and 10.9 along c, with a harmonic mean of 9.30."]}, "run_times": {"this_property": ["r²SCAN single point with band energies, 6 runs (4 atoms, 500 k-points): from 12 s (bands at 90 k-points) to 23 s (bands at 548 k-points) on 4 vCPUs (Intel Xeon), summing to 1.7 min.", "r²SCAN single point with band energies (4 atoms, 500 k-points, bands at 1,397 k-points): 9 s on 16 vCPUs (AMD EPYC).", "BoltzTraP2, band interpolation and Boltzmann transport, 4 runs (4 atoms): from 8 s (3 bands, 90 irreducible k-points) to 20 s (4 bands, 1,397 irreducible k-points) on 4 vCPUs (Intel Xeon), summing to 49 s.", "Together these used 13 vCPU-minutes."]}}